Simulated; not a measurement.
{"material": "amorphous SiO₂/largely crystalline HfO₂ with an oxide layer of 50% B and 50% Dy", "family": "dipole layers between amorphous silica and largely crystalline hafnia", "design": {"dopant": "B", "codopant": "Dy", "share": 50}, "added_cations_1e14_per_cm2": {"B": 3.63, "Dy": 3.63}, "method": "Learned potentials made this structure. NEP89 quenched the two films, and PET-MAD relaxed them, and then, with every mass set to 25 u, melted the middle of the stack at 5000 K, held it at 3200 K for 4.5 ps, cooled it to 1400 K in 9 ps and then to 100 K, and relaxed it. r²SCAN in our DFT code at 500 eV (PAW, Γ point, dipole correction) then relaxed it for up to 12 steps, towards 0.12 eV/Å. Atoms tagged 0 stayed where the potentials put them, and those tagged 2 moved as one body. The undoped stacks' and crystalline oxides' values were calculated beforehand in our DFT code, with the same PAW files. A threshold shift is the vacuum step of a blank, which is the same stack with a layer of HfO₂, less this stack's. The learned potential is poor for open 4f shells, so it melted Y in place of Dy, and only the DFT relaxation tells the two apart. There Dy is trivalent, with its 4f electrons held in the core, so their levels are left out of the gap.", "check_against_measurements": "This method missed its check: for six elements, differences between mean shifts were 0.32 V off, where 0.25 was allowed and predicting no change gives 0.44. That supports a large change's direction, and not its size. The other quantities are unchecked. No measured shift was compared for B. Measured with Dy alone, in other stacks: about −0.25 V from a 1 nm cap, of which an unknown share reached the interface (Van Elshocht et al., Journal of Vacuum Science and Technology B 27, 209, 2009).", "limits": "There is no silicon channel, gate metal or fixed charge, and the layer was put at the interface by hand. The potentials have no explicit long-range electrostatics. PET-MAD's energies favour large dipoles more than r²SCAN's do, so it probably exaggerates differences between layers. The slab's free faces can set its gap. The melt's height is fixed by an assumed volume for each oxide, which the added thickness mostly repeats.", "note": "This is one small glass. Its step scatters from glass to glass by 0.6 to 1.2 V, depending on the layer, so only the mean of many is a prediction. A state's shares are as our DFT code divides it among the atoms, and another division would give other shares.", "caution": "Some of these results are doubtful; see the notes after them.", "zero_of_the_shifts": "The blank only adds HfO₂ to HfO₂, which should shift nothing, yet its vacuum step lies 0.26 ± 0.05 V from that of the stack with no layer, for an unknown cause. So the zero of these shifts is unsure by about that much, and those from the blank were mostly more negative than the measured ones.", "threshold_shift_of_all_cells_V": {"mean": -0.361, "standard_error": 0.077, "cells": 128, "mean_from_the_stack_with_no_layer": -0.097}, "r2SCAN": {"vacuum_step_hafnia_less_silica_eV": -0.664, "slab_gap_eV": 4.084, "highest_filled_state_shares": {"Si": 0.0, "O": 0.95, "Hf": 0.05, "Dy": 0.0, "B": 0.0}, "lowest_empty_state_shares": {"Si": 0.03, "O": 0.57, "Hf": 0.26, "Dy": 0.12, "B": 0.02}, "threshold_shift_V": -1.115, "largest_force_left_eV_per_angstrom": 0.06, "dopants": {"B": {"effective_coordination_number": 2.96, "oxygen_bond_angstrom": 1.367, "share_of_its_oxygens_on_Si": 0.36, "share_of_its_oxygens_on_Hf": 0.45}, "Dy": {"effective_coordination_number": 5.37, "oxygen_bond_angstrom": 2.266, "share_of_its_oxygens_on_Si": 0.5, "share_of_its_oxygens_on_Hf": 0.61}}, "Si_O_Si_bridges": 42, "oxygens_on_one_Si": 12, "O_O_bonds": 0}, "structure_from_the_learned_potentials": {"cell_angstrom": [10.5, 10.5, 29.0], "elements": "Si O O Si O O O O O O O O O O Si O O O O Si O Si O Si O O O Si O O Si O Si Si O O O O O Si O O Si Si Si Si Si O O O O O O Si Si O O O Si Si Si Si O O O O O O Si Si O O O O O Hf O O Hf Hf O O O Hf Hf O Hf O Hf O O Hf O O O O O O O O O O Hf Hf O Hf O Hf Hf Hf O O Hf O O O O O O O O Hf O O O O O O Hf O O Hf O Hf Hf O Hf O Hf Hf Hf O O O O Dy O O O Dy O O O O B B B Dy O Dy O O B O", "tags": "01100000110010110111111101010010011001101110101111100110110000110000011012222112121222122211122222122121112111112111221112112121122211112221212211111111111111111111", "positions_angstrom": [[5.218, 5.362, 8.007], [2.315, 1.411, 10.02], [8.047, 3.711, 9.151], [4.324, 3.213, 6.118], [1.137, 1.319, 5.934], [6.629, 0.207, 6.136], [0.399, 10.289, 8.088], [4.559, 6.758, 7.448], [9.976, 4.952, 10.182], [3.854, 1.607, 12.508], [2.836, 3.386, 5.476], [2.194, 7.564, 6.664], [0.927, 8.512, 10.068], [7.838, 1.337, 8.254], [1.362, 2.553, 9.339], [8.164, 6.486, 9.306], [4.456, 1.588, 6.247], [8.912, 8.944, 9.685], [4.518, 6.818, 11.73], [1.094, 9.715, 13.338], [5.468, 5.706, 9.587], [4.579, 9.622, 9.383], [4.095, 10.264, 10.773], [4.169, 1.424, 14.101], [0.028, 6.51, 5.515], [1.233, 8.215, 12.769], [10.154, 7.907, 7.669], [0.714, 7.564, 11.388], [5.563, 3.87, 5.242], [4.366, 4.037, 7.54], [9.361, 0.838, 14.174], [4.326, 9.26, 6.295], [7.028, 4.199, 5.944], [8.894, 5.087, 9.022], [9.613, 7.302, 11.545], [3.38, 8.829, 8.66], [7.637, 2.713, 6.152], [5.588, 8.414, 9.735], [9.05, 2.344, 18.144], [1.472, 2.885, 6.212], [0.194, 4.27, 12.642], [7.055, 7.318, 11.345], [5.635, 7.022, 10.564], [0.607, 7.782, 6.346], [0.704, 4.751, 11.203], [0.201, 0.11, 6.467], [8.42, 7.575, 10.482], [3.155, 5.793, 13.921], [8.385, 0.306, 15.42], [2.911, 1.733, 15.037], [5.414, 4.649, 13.017], [1.792, 2.91, 7.804], [9.182, 0.542, 6.155], [4.529, 6.039, 13.16], [8.624, 2.212, 9.374], [9.522, 5.233, 7.565], [8.298, 1.667, 10.886], [1.673, 3.751, 10.379], [10.381, 8.952, 8.901], [7.81, 1.194, 6.652], [5.103, 0.162, 6.688], [3.623, 8.076, 7.234], [10.257, 2.197, 9.278], [9.989, 10.109, 13.368], [5.194, 0.178, 8.296], [0.514, 9.245, 5.631], [6.644, 5.122, 7.239], [0.252, 3.848, 5.739], [9.777, 5.136, 5.978], [2.99, 0.792, 11.367], [10.478, 1.787, 14.858], [8.309, 4.967, 5.256], [3.662, 9.983, 20.086], [5.42, 8.524, 21.933], [5.421, 5.806, 21.749], [1.924, 7.06, 23.331], [1.922, 5.806, 21.749], [3.46, 2.033, 19.745], [6.928, 8.736, 18.394], [5.418, 1.804, 23.322], [7.287, 9.752, 20.069], [3.668, 0.511, 23.687], [5.344, 10.239, 18.065], [7.169, 9.642, 22.219], [0.17, 4.397, 22.237], [1.918, 3.28, 21.94], [3.618, 8.84, 18.308], [7.167, 2.952, 23.757], [8.917, 1.805, 23.325], [8.92, 3.283, 21.944], [5.4, 2.319, 14.661], [3.529, 3.552, 18.263], [7.138, 1.812, 19.728], [7.169, 8.206, 23.753], [1.914, 0.556, 21.736], [8.924, 5.811, 21.755], [8.917, 0.558, 21.736], [1.922, 8.527, 21.933], [10.312, 0.002, 16.854], [0.168, 2.951, 23.758], [5.418, 0.554, 21.735], [5.851, 4.935, 17.817], [3.67, 4.394, 22.229], [1.794, 0.742, 19.62], [10.1, 6.832, 18.919], [5.634, 5.835, 19.596], [3.672, 8.208, 23.752], [1.303, 6.196, 19.716], [7.3, 3.412, 18.403], [0.136, 3.604, 18.325], [2.449, 7.656, 19.204], [3.916, 4.77, 19.894], [5.421, 7.058, 23.332], [3.551, 7.841, 16.45], [5.258, 7.736, 18.964], [0.337, 4.524, 16.074], [7.167, 0.51, 23.692], [3.673, 5.763, 23.704], [5.289, 2.369, 18.004], [7.541, 4.59, 14.045], [8.878, 4.906, 18.205], [3.671, 9.643, 22.215], [7.016, 4.517, 20.134], [1.896, 5.036, 18.179], [7.171, 5.763, 23.709], [2.356, 10.36, 17.764], [8.921, 8.529, 21.941], [0.139, 9.986, 20.04], [9.018, 0.794, 19.629], [5.42, 3.279, 21.938], [0.178, 5.764, 23.712], [1.917, 1.804, 23.324], [1.774, 2.398, 17.704], [5.225, 1.003, 19.671], [4.935, 8.493, 15.22], [4.774, 10.408, 14.563], [0.172, 9.645, 22.217], [0.165, 0.51, 23.692], [8.923, 7.062, 23.337], [1.534, 0.863, 16.152], [7.17, 4.397, 22.234], [0.248, 1.979, 19.772], [3.668, 2.952, 23.753], [0.175, 8.208, 23.751], [1.492, 6.173, 11.247], [5.786, 4.351, 15.594], [1.699, 9.824, 14.809], [8.456, 1.865, 13.275], [7.717, 6.914, 18.778], [6.257, 1.019, 16.288], [1.781, 0.158, 12.222], [3.711, 4.252, 16.37], [7.141, 3.382, 12.008], [0.283, 4.47, 20.122], [8.915, 6.21, 18.671], [6.748, 4.238, 13.012], [9.017, 0.038, 16.67], [9.662, 3.871, 14.436], [5.459, 6.913, 14.205], [2.213, 5.646, 15.904], [8.161, 10.365, 17.734], [7.261, 2.989, 16.379], [7.962, 2.3, 12.032], [6.462, 8.74, 16.336]]}, "structure_after_r2SCAN": {"cell_angstrom": [10.5, 10.5, 29.0], "elements": "Si O O Si O O O O O O O O O O Si O O O O Si O Si O Si O O O Si O O Si O Si Si O O O O O Si O O Si Si Si Si Si O O O O O O Si Si O O O Si Si Si Si O O O O O O Si Si O O O O O Hf O O Hf Hf O O O Hf Hf O Hf O Hf O O Hf O O O O O O O O O O Hf Hf O Hf O Hf Hf Hf O O Hf O O O O O O O O Hf O O O O O O Hf O O Hf O Hf Hf O Hf O Hf Hf Hf O O O O Dy O O O Dy O O O O B B B Dy O Dy O O B O", "tags": "01100000110010110111111101010010011001101110101111100110110000110000011012222112121222122211122222122121112111112111221112112121122211112221212211111111111111111111", "positions_angstrom": [[5.218, 5.362, 8.007], [2.405, 1.423, 9.888], [8.065, 3.726, 9.124], [4.324, 3.213, 6.118], [1.137, 1.319, 5.934], [6.629, 0.207, 6.136], [0.399, 10.289, 8.088], [4.559, 6.758, 7.448], [10.009, 4.984, 10.142], [4.015, 1.821, 12.218], [2.836, 3.386, 5.476], [2.194, 7.564, 6.664], [0.934, 8.519, 10.054], [7.838, 1.337, 8.254], [1.37, 2.56, 9.338], [8.165, 6.499, 9.313], [4.456, 1.588, 6.247], [8.916, 8.967, 9.674], [4.466, 7.121, 11.55], [1.103, 9.902, 13.196], [5.482, 5.719, 9.58], [4.614, 9.605, 9.346], [4.194, 10.252, 10.746], [4.334, 1.713, 13.81], [0.028, 6.51, 5.515], [1.184, 8.351, 12.742], [10.154, 7.907, 7.669], [0.713, 7.601, 11.39], [5.563, 3.87, 5.242], [4.366, 4.037, 7.54], [9.443, 1.118, 13.895], [4.326, 9.26, 6.295], [7.028, 4.199, 5.944], [8.901, 5.105, 9.018], [9.61, 7.335, 11.543], [3.38, 8.829, 8.66], [7.637, 2.713, 6.152], [5.697, 8.431, 9.545], [9.131, 2.85, 17.779], [1.472, 2.885, 6.212], [0.086, 4.384, 12.649], [7.044, 7.389, 11.309], [5.666, 7.099, 10.457], [0.607, 7.782, 6.346], [0.679, 4.777, 11.228], [0.201, 0.11, 6.467], [8.427, 7.604, 10.472], [3.04, 6.02, 13.6], [8.539, 0.569, 15.173], [3.026, 1.955, 14.687], [5.294, 4.869, 12.645], [1.792, 2.91, 7.804], [9.182, 0.542, 6.155], [4.44, 6.249, 12.919], [8.636, 2.226, 9.342], [9.522, 5.233, 7.565], [8.261, 1.709, 10.84], [1.632, 3.705, 10.456], [10.381, 8.952, 8.901], [7.81, 1.194, 6.652], [5.103, 0.162, 6.688], [3.623, 8.076, 7.234], [10.268, 2.188, 9.266], [10.037, 10.424, 13.017], [5.194, 0.178, 8.296], [0.514, 9.245, 5.631], [6.644, 5.122, 7.239], [0.252, 3.848, 5.739], [9.777, 5.136, 5.978], [3.127, 0.873, 11.231], [10.53, 2.1, 14.561], [8.309, 4.967, 5.256], [3.774, 10.468, 19.703], [5.5, 9.062, 21.557], [5.501, 6.343, 21.373], [2.003, 7.597, 22.955], [2.002, 6.344, 21.373], [3.631, 2.503, 19.359], [7.026, 9.177, 18.072], [5.498, 2.342, 22.946], [7.236, 10.297, 19.715], [3.748, 1.049, 23.311], [5.463, 10.694, 17.621], [7.249, 10.179, 21.843], [0.25, 4.934, 21.861], [1.997, 3.817, 21.564], [3.728, 9.333, 17.922], [7.246, 3.489, 23.38], [8.997, 2.342, 22.949], [9.0, 3.82, 21.568], [5.482, 2.707, 14.372], [3.653, 4.02, 17.932], [7.253, 2.336, 19.373], [7.249, 8.743, 23.377], [1.993, 1.093, 21.36], [9.004, 6.348, 21.379], [8.996, 1.095, 21.36], [2.002, 9.064, 21.557], [10.394, 0.568, 16.772], [0.247, 3.488, 23.382], [5.498, 1.091, 21.359], [5.856, 5.398, 17.459], [3.75, 4.932, 21.853], [1.914, 1.261, 19.25], [10.214, 7.325, 18.518], [5.698, 6.332, 19.244], [3.751, 8.745, 23.376], [1.41, 6.693, 19.345], [7.393, 3.92, 18.052], [0.229, 4.087, 17.974], [2.57, 8.11, 18.775], [3.984, 5.27, 19.546], [5.5, 7.595, 22.956], [3.772, 8.372, 16.082], [5.353, 8.229, 18.636], [0.327, 4.786, 15.87], [7.246, 1.047, 23.316], [3.753, 6.3, 23.328], [5.462, 2.831, 17.591], [7.454, 4.93, 13.612], [8.952, 5.411, 17.853], [3.751, 10.18, 21.839], [7.089, 5.02, 19.752], [2.0, 5.487, 17.822], [7.251, 6.3, 23.333], [2.452, 10.822, 17.431], [9.001, 9.066, 21.565], [0.239, 10.502, 19.681], [9.154, 1.315, 19.265], [5.5, 3.816, 21.562], [0.258, 6.301, 23.336], [1.996, 2.342, 22.948], [1.891, 2.837, 17.397], [5.399, 1.434, 19.284], [5.204, 8.798, 14.884], [5.025, 10.746, 14.281], [0.252, 10.182, 21.841], [0.245, 1.047, 23.316], [9.003, 7.599, 22.961], [1.6, 1.299, 15.862], [7.249, 4.934, 21.858], [0.347, 2.488, 19.424], [3.748, 3.489, 23.377], [0.255, 8.745, 23.375], [1.478, 6.202, 11.249], [5.782, 4.787, 15.255], [1.55, 10.103, 14.707], [8.374, 2.12, 13.162], [7.825, 7.395, 18.534], [6.438, 1.479, 15.956], [1.975, 0.244, 12.146], [3.721, 4.61, 15.996], [6.982, 3.462, 11.772], [0.358, 5.0, 19.752], [9.015, 6.7, 18.345], [6.625, 4.449, 12.669], [9.13, 0.462, 16.454], [9.403, 4.102, 14.416], [5.4, 6.998, 14.054], [2.145, 5.936, 15.563], [8.203, 10.845, 17.454], [7.465, 3.526, 15.951], [7.861, 2.446, 11.898], [6.709, 8.979, 16.02]]}, "notes_on_the_results": {"known_limit": "Where our DFT code holds a lanthanide's 4f shell in the core, it uses pslibrary's PAW files with an added f projector. That projector was set by agreement with VASP, so a repeat in VASP isn't wholly independent. "}, "run_times": ["melt and quench of 2 cells with the learned potential PET-MAD, 64 runs (164 atoms): 2,063 to 5,415 s each on 4 vCPUs (AMD EPYC, Intel Xeon).", "r²SCAN relaxation in our DFT code, 128 runs (164 atoms): 121 to 945 s each on 16 vCPUs (AMD EPYC, Intel Xeon).", "HSE06 single point in our DFT code, 4 runs (164 atoms): 488 to 1,310 s each on 16 vCPUs (AMD EPYC, Intel Xeon)."]}